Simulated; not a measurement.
{"formula": "Rb2TcI4Br2", "space_group": "I4/mmm", "property": "band gap", "method": {"name": "HSE06, without phonons or spin–orbit coupling", "program": "dft", "known_error": "In our one test on a magnet of a 4d or 5d metal HSE06's gap was about 2 eV wider than the measured one, and in 44 magnetic insulators of 3d metals it missed by 0.7 eV on average."}, "notes": ["Whether the gap is direct is judged in the zone of the magnetic cell, which is twice as large as the crystal's primitive cell and folds its bands.", "Spin–orbit coupling, which is left out, may change this gap.", "The remaining notes are on the crystal's structure and ground state.", "r²SCAN+rVV10 can choose the wrong magnetic order, or give one to a crystal that really has none."], "values": {"band_gap_eV": 1.86, "gap_type": "direct", "least_direct_gap_eV": 1.86, "band_gap_with_spin_orbit_eV": null}, "structure": {"cell": {"a": 7.909, "c": 10.614}, "sites": [["Rb", "4d", 0, 0.5, 0.25], ["Tc", "2a", 0, 0, 0], ["I", "8h", 0.2452, 0.2452, 0], ["Br", "4e", 0, 0, 0.2367]], "relaxed_in": "r²SCAN+rVV10", "starting_structure": "a calculated one, made by putting other elements into a structure from the Materials Project or the Crystallography Open Database and relaxing it with the learned potential PET-OMat"}, "ground_state": {"method": "r²SCAN+rVV10", "program": "dft", "energy_above_hull_meV_per_atom": 7, "band_gap_eV": 1.15, "band_gap_with_spin_orbit_eV": 1.03, "magnetic_order": "antiferromagnetic"}, "notes_on_the_results": {"notes": ["HSE06 with spin–orbit coupling isn't set up here for magnets. The change that the coupling makes in r²SCAN+rVV10 would leave a gap of 1.74 eV, but what it does to this partly filled shell there needn't hold in HSE06."]}, "run_times": {"this_property": ["HSE06 single point with band energies (18 atoms, 16 k-points, bands at 3 k-points, spin-polarised): 63 s on 32 vCPUs (AMD EPYC)."]}}